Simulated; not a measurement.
{"formula": "TaVF6", "space_group": "R-3m", "property": "effective masses", "method": {"name": "r²SCAN+U without spin–orbit coupling or phonons, as the bare bands' conductivity masses, averaged over each edge's carriers at 300 K", "program": "The DFT code and BoltzTraP2 26.3.1"}, "notes": ["A carrier's mass is the harmonic mean over directions.", "The distance to the next band is the least at one k-point, among the states within 0.1 eV of the edge.", "A density-of-states mass is that of one band with both spins which would hold as many carriers.", "Spin–orbit coupling on its heavy atoms can change the masses markedly.", "The moments are held in their order, which a real crystal may have lost at 300 K. Another order, even of nearly the same energy, can halve or double a heavy mass.", "Values are capped at 50 mₑ. A heavier mass is only rough, and the interpolation's noise can make it far too light.", "These masses can depend strongly on the U, and with the same U two codes differed by a quarter in one of our tests. Real carriers in such a crystal may hop as small polarons, which are left out.", "Coordinates of k are in the reciprocal axes of the conventional cell.", "The remaining notes are on the crystal's structure and ground state.", "With spin–orbit coupling a gap in r²SCAN+U is usually too narrow, so it needn't be nearer the real one than the gap without.", "The magnetic orders were compared without spin–orbit coupling, which is strong on Ta, and can change which is lowest.", "r²SCAN+U can choose the wrong magnetic order, or give one to a crystal that really has none."], "caution": "Some of these results are doubtful; see the notes after them.", "values": {"electron_mass_mₑ": 3.3, "electron_masses_by_direction_mₑ": {"in the ab plane": 3.2, "along c": 3.5}, "electron_density_of_states_mass_mₑ": 3.1, "effective_density_of_conduction_states_at_300_K_per_cm3": 1.4e+20, "conduction_bottom_at": "Γ", "distance_to_the_next_conduction_band_of_its_spin_eV": 0.0, "distance_to_the_conduction_bottom_of_the_other_spin_eV": 0.5, "hole_mass_mₑ": 13, "hole_masses_by_direction_mₑ": {"in the ab plane": 9.4, "along c": "over 50"}, "hole_density_of_states_mass_mₑ": 18, "effective_density_of_valence_states_at_300_K_per_cm3": 1.9e+21, "valence_top_at": "near k = (0.31, 0.37, 0.5)", "distance_to_the_next_valence_band_of_its_spin_eV": "over 3", "distance_to_the_valence_top_of_the_other_spin_eV": 1.04}, "structure": {"cell": {"a": 5.892, "c": 13.105}, "sites": [["Ta", "3a", 0, 0, 0], ["V", "3b", 0, 0, 0.5], ["F", "18h", 0.1664, 0.8336, 0.5896]], "relaxed_in": "r²SCAN+U (U = 1 eV on V)", "starting_structure": "a calculated one from the Alexandria database"}, "ground_state": {"method": "r²SCAN+U", "program": "dft", "energy_above_hull_meV_per_atom": 82, "magnetic_order": "ferrimagnetic"}, "notes_on_the_results": {"notes": ["Two bands of one spin meet at the conduction bottom.", "Holes, whose edge lies at a point near k = (0.31, 0.37, 0.5): 9.42 mₑ in the ab plane and 61 along c, with a harmonic mean of 13.1. Their density-of-states mass, that of one band with both spins which would hold as many carriers as all their valleys do, is 18.0 mₑ. At the edge's own wavevector, the next band of its spin lies 6.46 eV lower. Among the states within 0.1 eV of the edge, that vertical distance falls to about 6.17 eV. The other spin's edge lies about 1.04 eV lower.", "The gap of these bands, 0.82 eV, is well under HSE06's, 2.08, but HSE06 can overstate the gaps of such compounds, so either may be the nearer.", "The remaining notes are on the crystal's structure and ground state.", "Another structure of this formula, one built by analogy with a form of NbVF₆, in space group P-1, lies 7 meV per atom below the crystal.", "The crystal has moments on Ta, which has no U, and in our tests on such compounds the gap in r²SCAN+U was typically a third of HSE06's."], "on_the_method": {"known_error": "We have no test on magnets or on bands as narrow as its electrons' and holes', whose masses depend strongly on the functional and the U, and whose real carriers often hop as small polarons."}}, "run_times": {"this_property": ["r²SCAN+U single point with band energies, 2 runs (8 atoms, 7×7×7 k-mesh, spin-polarised): 14 s (bands at 1 k-point) and 20 s (bands at 58 k-points) on 4 vCPUs (AMD EPYC).", "r²SCAN+U single point with band energies, 3 runs (8 atoms, 7×7×7 k-mesh, spin-polarised): from 9 s to 13 s (both of those: bands at 320 k-points) on 16 vCPUs (AMD EPYC), summing to 35 s.", "BoltzTraP2, band interpolation and Boltzmann transport (8 atoms, 3 bands, 254 irreducible k-points): 4 s on 4 vCPUs (AMD EPYC).", "Together these used 12 vCPU-minutes."]}}